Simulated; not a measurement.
{"formula": "Hf4VFe5", "space_group": "P4/mmm", "property": "optical response and colour of a metal", "method": {"name": "r²SCAN", "program": "dft", "known_error": "In our tests on 21 metals, its reflectance near 633 nm missed the measured one by 4 percentage points in the median, but by 19 to 28 in copper, TiN and AuAl₂, and in an earlier test by 38 in VN."}, "notes": ["The spectrum is that of independent particles, without local fields or spin–orbit coupling. The free electrons' damping isn't calculated, but taken as 0.1 eV. The transitions between bands are smeared by 0.1 eV, and their lifetimes, which would smooth peaks and dips, are left out.", "A reflectance is a flat surface's at normal incidence, and the colour is that of its mirror reflection in daylight. They and ε are means over polarisations. The film is free-standing and has that mean ε, and the sunlight is AM1.5G. The sphere is far smaller than the wavelength, and a value for a range is a mean over photon energy.", "These are the figures of the magnetic order that is given, and can change much with that order. The plasma energy and colour can be far off if the moments are false.", "The lowest plasmon is taken as the first energy at which ε₁ rises through zero with an ε₂ under 2, or under 5 if that zero is sharp. The strongest peak of energy loss can lie far higher. Over 8 eV ε₁ often grazes zero, so the plasmon can be many eV wide, and another zero could have counted. Its energy hasn't been tested against measurement.", "The remaining notes are on the crystal's structure and ground state.", "r²SCAN puts the magnetic metals Cr, Fe and Co too low in energy beside many of their compounds, so one that has been made can seem unstable, most of all where that element is among its competing phases.", "r²SCAN can give a metal moments that are too large, or that the real one lacks, and can choose the wrong order."], "values": {"unscreened_plasma_energy_of_free_electrons_eV": 3.64, "least_unscreened_plasma_energy_over_polarisations_eV": 2.4, "polarisation_of_plasmon_and_onset": "across c", "lowest_plasmon_eV": 18.9, "interband_onset_eV": null, "reflectance_percent": {"450 nm": 48, "550 nm": 51, "633 nm": 52, "650 nm": 52}, "permittivity_at_633_nm": {"ε1": 5.1, "ε2": 22}, "interband_ε2": {"0.5 eV": 71, "0.75 eV": 40, "1 eV": 27, "1.25 eV": 28, "1.5 eV": 22, "2 eV": 21, "3 eV": 19, "5 eV": 11}, "colour_CIELAB": {"L*": 76, "a*": 0, "b*": 2, "C*": 2}, "sunlight_absorbed_by_an_opaque_piece_percent": 45, "daylight_through_a_10_nm_film_percent": 22, "width_of_hyperbolic_range_eV": 0.0, "absorption_of_a_small_sphere_in_water_um2_per_um3": {"400 to 700 nm": 12, "700 to 1350 nm": 5.4}, "mean_interband_ε2_from_800_to_2500_nm": 34}, "structure": {"cell": {"a": 3.103, "c": 15.683}, "sites": [["Hf", "2g", 0, 0, 0.1985], ["Hf", "2g", 0, 0, 0.3994], ["V", "1a", 0, 0, 0], ["Fe", "1d", 0.5, 0.5, 0.5], ["Fe", "2h", 0.5, 0.5, 0.0883], ["Fe", "2h", 0.5, 0.5, 0.2987]], "relaxed_in": "r²SCAN", "starting_structure": "a guess, made by putting other elements into a known structure and scaling its cell"}, "ground_state": {"method": "r²SCAN", "program": "dft", "energy_above_hull_meV_per_atom": 110, "magnetic_order": "ferrimagnetic"}, "notes_on_the_results": {"notes": ["The free electrons' plasma energy is 3.64 eV (4.1 across c and 2.4 along c). The plasmon is given for light polarised across c, where the crystal conducts best. That polarisation's ε₁ first rises through zero at 1.00 eV, but with an ε₂ of 24 that is too damped to count as a plasmon. The lowest zero that is sharp, or has little loss, is the plasmon at 18.90 eV.", "For light polarised across c, the ε₂ of the transitions between bands is already over 1 at 0.3 eV, the lowest energy that is looked at, so no onset is given. A clear window, in which it stays under 1 just above the plasmon, is looked for only where the plasmon lies under 5 eV.", "The absorption of a small sphere of it in water has no strong, clear peak between 0.5 and 5 eV, but rises to 48 μm² per μm³ by 5 eV. The sphere's plasmon needs ε₁ near −3.5 and a small ε₂.", "From 1.00 eV to 1.29 eV, ε₁ is negative for one polarisation and positive for another, and that is the widest of several such stretches. But to count as hyperbolic it has to be larger in size than ε₂ in both, and no such range is 0.05 eV wide. Within that stretch it comes nearest at 1.07 eV, where ε is 4.5 + 24i across c and −5.9 + 33i along c."]}, "run_times": {"this_property": ["r²SCAN single point with independent-particle optics (10 atoms, 576 k-points, 288-point k-mesh for the optics, 201 bands, k·p interpolation between the k-points, spin-polarised): 7.7 min on 4 vCPUs (Intel Xeon)."]}}